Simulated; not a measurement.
{"formula": "Na3PS4", "space_group": "P-42_1c", "property": "the optical frequencies, with the atoms that move in each", "method": {"name": "lattice dynamics at Γ, starting from the crystal as relaxed in r²SCANh", "program": "our DFT code", "run_in": "r²SCANh", "as_run": ["Our DFT code calculated the vibrations at Γ by perturbation theory in r²SCANh, for the relaxed crystal. The force constants come from a coarser k-mesh than usual, and are corrected by the change that r²SCAN shows between the two."], "in_general": "The harmonic frequencies at the zone centre of the primitive cell are calculated in the ground state's own method and magnetic order, for a metal or an insulator. They leave out the longitudinal shift, anharmonicity and the rest of the zone, so they can't show that a crystal is stable. Against 15 or more crystals' measurements, r²SCAN's and HSE06's highest frequency was typically 2 or 3% off, more if soft. Our DFT code gives the force constants, or VASP the forces on displaced atoms, from which our own scripts take them. The scripts impose the crystal's symmetry and the acoustic sum rule, and find the modes."}, "notes": ["Our DFT code calculated the vibrations at Γ by perturbation theory in r²SCANh, for the relaxed crystal. The force constants come from a coarser k-mesh than usual, and are corrected by the change that r²SCAN shows between the two."], "structure": {"cell": {"a": 6.921, "c": 7.105}, "sites": [["Na", "2a", 0, 0, 0], ["Na", "4d", 0, 0.5, 0.0846], ["P", "2b", 0, 0, 0.5], ["S", "8e", 0.1508, 0.191, 0.3351]], "relaxed_in": "r²SCANh", "starting_structure": "a measured one from the Crystallography Open Database"}, "values": {"lowest_optical_vibration_at_Γ_in_cm⁻¹": 27, "highest_vibration_at_Γ_without_the_longitudinal_shift_in_cm⁻¹": 571}, "notes_on_the_results": {"notes": ["Optical vibrations at Γ in cm⁻¹, each with the element that has the largest share of its kinetic energy: 27 (×2, 66% Na), 77 (×2, 74% Na), 77 (89% Na), 94 (84% Na), 98 (×2, 58% S), 99 (56% S), 119 (×2, 63% S), 127 (×2, 62% S), 128 (57% S), 144 (91% S), 155 (×2, 84% Na), 156 (89% Na), 158 (×2, 83% Na), 170 (83% Na), 173 (56% Na), 175 (80% Na), 200 (×2, 75% Na), 202 (×2, 75% Na), 212 (99% S), 213 (99% S), 230 (100% S), 230 (98% S), 274 (88% S), 274 (83% S), 286 (×2, 82% S), 287 (×2, 86% S), 419 (100% S), 420 (100% S), 538 (62% P), 539 (×2, 63% P), 570 (65% P), 571 (×2, 65% P). In a polar crystal these are the transverse frequencies.", "Each element's frequency in cm⁻¹, if one of its atoms moved in every primitive cell, all in step, with the other atoms held, as a root mean square over sites and directions: Na 146, P 458 and S 271. The root mean square of all the frequencies at Γ, with the three acoustic ones as zero, is 266 cm⁻¹."]}, "run_times": {"this_calculation": ["Our DFT code, r²SCANh DFPT Γ-point phonons with their ground state (16 atoms, 3×3×3 k-mesh): 13 min on 32 vCPUs (AMD EPYC).", "Our DFT code, r²SCAN DFPT Γ-point phonons with their ground state, 2 runs (16 atoms): 24 s (3×3×3 k-mesh) and 42 s (48 k-points) on 16 vCPUs (Intel Xeon).", "Together these used 7.3 vCPU-hours."]}}